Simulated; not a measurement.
{"formula": "Ba3HfNb4O15", "space_group": "P4bm", "property": "spin–orbit splittings at the band edges", "method": {"name": "r²SCAN with spin–orbit coupling", "program": "dft", "known_error": "In our tests on 11 semiconductors with no atom heavier than tellurium, r²SCAN's split-off energies were typically 5% under the measured ones (in Carrier and Wei, arXiv:cond-mat/0403409), while its gaps are usually too narrow, and its spin splittings have had only one test against measurement (Sakano et al., arXiv:1205.3005)."}, "notes": ["The bands, and so the gap, were made self-consistent with spin–orbit coupling, with no atom moved.", "Coordinates of k are in the reciprocal axes of the conventional cell.", "The remaining notes are on the crystal's structure and ground state.", "The gap in r²SCAN is typically 20 to 30% too narrow, by our tests."], "values": {"r²SCAN_gap_without_the_coupling_eV": 2.67, "r²SCAN_gap_with_the_coupling_eV": 2.65, "valence_top_at": "near k = (0.17, 0, 0)", "conduction_bottom_at": "near k = (0.33, 0, 0)", "valence_spin_splitting_meV": 4, "valence_spin_splitting_coefficient_α_eV_Å": "under 0.05", "conduction_spin_splitting_meV": 8}, "structure": {"cell": {"a": 12.655, "c": 4.063}, "sites": [["Ba", "2a", 0, 0, 0], ["Ba", "4c", 0.168, 0.668, -0.0065], ["Hf", "2b", 0.5, 0, 0.4795], ["Nb", "8d", 0.0757, 0.2137, 0.5189], ["O", "2b", 0.5, 0, 0.9784], ["O", "4c", 0.2818, 0.7818, 0.4785], ["O", "8d", 0.0099, 0.6637, 0.4767], ["O", "8d", 0.0672, 0.8621, 0.479], ["O", "8d", 0.0804, 0.2058, 0.9762]], "relaxed_in": "r²SCAN", "starting_structure": "a calculated one from the Materials Project"}, "ground_state": {"method": "r²SCAN", "program": "dft", "energy_above_hull_meV_per_atom": 25, "magnetic_order": "none"}, "notes_on_the_results": {"notes": ["Without the coupling, neither edge is a threefold level that lies clear of the other bands, so no split-off energy is given.", "Spins at the valence edge: the band's two branches lie 4.4 meV apart. The edge lies 0.083 Å⁻¹ from Γ, where time reversal makes them meet, and 1.3 meV higher than the band there. Near Γ they have no splitting that is linear in k, or one with a coefficient under 0.05 eV Å. The fit gives about 0.029, which is too small to be resolved here.", "Spins at the conduction edge: the band's two branches lie 7.8 meV apart. The edge lies 0.083 Å⁻¹ from X, where time reversal makes them meet, and 20 meV lower than the band there. That is more than the splitting, so the edge has been moved by something else, and no linear coefficient describes it. Close to X the band's branches part by 2αk, with α of 0.40 eV Å along [1 0 0] and next to nothing across it, which doesn't count as the edge's."]}, "run_times": {"this_property": ["r²SCAN+SOC single point with band energies (46 atoms, 16 k-points, with a search for the band edges over many further k-points): 5.1 min on 16 vCPUs (AMD EPYC)."]}}